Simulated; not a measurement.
{"formula": "CuAu2F6", "space_group": "C2/c", "property": "magnetic ground state among collinear orders", "method": {"name": "r²SCAN", "program": "dft", "known_error": "On insulators without a U in our tests, it told rightly whether a magnet has a net moment or is an antiferromagnet in 124 of 135, missed measured ordered moments by 0.4 μB on average, and gave an order to 9 of 22 that really have none. Its competing phases and elements may have used any of our builds. Put on one zero, their energies agreed within 0.13 meV per atom in nine of ten, but about one magnetic run in fifty ended in another state."}, "notes": ["The moments are spins alone, and a site's is that within a sphere whose radius is about 0.4 of its atom's shortest bond.", "A label such as F1 counts that element's sites, in the structure's order.", "The values with spin–orbit coupling rest on a further run, with no atom moved and the spins started along c. All the others leave it out."], "caution": "Some of these results are doubtful; see the notes after them.", "values": {"magnetic_order": "antiferromagnetic", "kind_of_order_is_decided_in_this_method": true, "net_moment_μB_per_formula_unit": 0.0, "site_moments_μB": {"Cu": [0.77, -0.77], "F1": [0.05, -0.05]}, "with_spin_orbit": {"sizes_of_spin_moments_μB": {"Cu": 0.76}}, "without_it_on_the_same_k_points": {"sizes_of_spin_moments_μB": {"Cu": 0.77}}, "list_of_orders": [{"order": "spins opposed in all of the Cu–Cu pairs at 3.16 Å, none at 5.93 Å and all at 7.27 Å", "energy_meV_per_magnetic_atom": -2.9}, {"order": "spins opposed in all of the Cu–Cu pairs at 3.16 Å, half at 5.93 Å and half at 7.27 Å", "energy_meV_per_magnetic_atom": -2.9}, {"order": "the ground state's order (spins opposed in all of the Cu–Cu pairs at 3.16 Å, all at 5.93 Å and none at 7.27 Å)", "energy_meV_per_magnetic_atom": -2.8}, {"order": "spins opposed in half of the Cu–Cu pairs at 3.16 Å, half at 5.93 Å and none at 7.27 Å", "energy_meV_per_magnetic_atom": -1.4}, {"order": "parallel spins", "energy_meV_per_magnetic_atom": 0}]}, "structure": {"cell": {"a": 9.628, "b": 10.888, "c": 5.513, "beta": 114.1}, "sites": [["Cu", "4e", 0, 0.071, 0.25], ["Au", "8f", 0.1371, 0.3906, 0.2782], ["F", "8f", 0.1144, 0.0705, 0.6222], ["F", "8f", 0.1356, 0.2118, 0.2289], ["F", "8f", 0.1469, 0.4335, 0.8212]], "relaxed_in": "r²SCAN", "starting_structure": "a calculated one from the Alexandria database"}, "ground_state": {"method": "r²SCAN", "program": "dft", "energy_above_hull_meV_per_atom": 76}, "notes_on_the_results": {"notes": ["By their coarse meshes of k-points, the list's energies can be several meV off.", "Spins are opposed in all of the Cu–Cu pairs at 3.16 Å. The spins form alternating (001) layers, 2.5 Å apart.", "This is the lowest state found from 11 collinear starts. The list's distances and energies, per Cu, are from rougher runs with fewer k-points, on the structure relaxed from parallel spins. With the full k-points, and relaxed only where that promised a gain, this state lies 2.8 meV per Cu below parallel spins. Relaxing this order promised next to no gain, so its structure is the one to which the parallel start relaxed. The order that is lowest in the list has no final run to set against this one, so the pattern of the opposed spins is in doubt. The list leaves out further states, from −1.3 up.", "Without a U, the gap in r²SCAN of a compound with moments on an open d shell can be several times too narrow."]}}